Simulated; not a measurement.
{"formula": "LiNbO2F2", "space_group": "P2_1/c", "property": "orbital make-up of the electronic states", "method": {"name": "r²SCAN, with Löwdin's projections of the states", "program": "our DFT code", "known_error": "In our tests on 61 crystals, our DFT code and VASP agreed within 0.05 eV on a centre and 1 point on a share nine times in ten, but another choice of orbitals often changes a share by 10 to 60% of itself, and typically moves a centre by 0.1 eV, or by 0.3 for an early metal's d and 0.7 for a metal's p."}, "notes": ["Our DFT code projects the states on free atoms' orbitals, made orthogonal by Löwdin's method, and our own script averages over energy, so counts and shares are approximate.", "A shell's centre is the mean energy of the middle 80% of its filled states, over all its element's atoms, and its marks are the means around their 10% and 90% points. Its count includes its share of the bonds, so a formally empty shell has one too.", "What a shell has below the lowest energy that is counted, as in the 2s bands of N, O and F, is left out, so its count can be short.", "Energies are from the valence-band top, and states are counted down to −12 eV. A shell may have gaps between its marks, so its centre is a mean and needn't be a level. Weight in a distant band can pull a mark far out, and the centre too.", "The shares of the highest filled and the lowest empty state are means over any states that are degenerate with them. Those within 0.3 eV can differ, since a flatter band nearby can outweigh that state.", "The rest of the states lies in shells that aren't named, such as most elements' outer s, or in no orbital, as between the atoms. Most metals' empty p shells aren't projected on, so their neighbours' counts and shares take in part of that weight.", "The remaining notes are on the crystal's structure and ground state.", "In a wide-gap oxide of Ti, V, Nb, Ta, Mo or W, the gap in r²SCAN is typically 0 to 15% below the measured edge of absorption, by our tests."], "values": {"filled_shells": {"Nb 4d": {"electrons_per_atom": 2.4, "centre_eV": -3.35, "lower_mark_eV": -4.6, "upper_mark_eV": -1.2}, "O 2p": {"electrons_per_atom": 4.8, "centre_eV": -1.7, "lower_mark_eV": -4.1, "upper_mark_eV": -0.2}, "F 2p": {"electrons_per_atom": 5.6, "centre_eV": -2.8, "lower_mark_eV": -4.3, "upper_mark_eV": -1.5}}, "shares_within_0.3_eV_of_the_valence_band_top_percent": {"O 2p": 91, "F 2p": 6, "Nb 4d": 2, "the rest": 2}, "shares_within_0.3_eV_of_the_conduction_band_bottom_percent": {"Nb 4d": 83, "F 2p": 8, "O 2p": 6, "the rest": 3}, "shares_of_the_highest_filled_state_percent": {"O 2p": 94, "F 2p": 4, "Nb 4d": 1, "the rest": 1}, "shares_of_the_lowest_empty_state_percent": {"Nb 4d": 86, "F 2p": 9, "O 2p": 2, "the rest": 3}}, "structure": {"cell": {"a": 7.449, "b": 5.031, "c": 7.406, "beta": 102.43}, "sites": [["Li", "4e", 0.1487, 0.2395, 0.3341], ["Nb", "4e", 0.3323, 0.7325, 0.1619], ["O", "4e", 0.3052, 0.605, 0.929], ["O", "4e", 0.4433, 0.0743, 0.8016], ["F", "4e", 0.0892, 0.5778, 0.1925], ["F", "4e", 0.1889, 0.0644, 0.0825]], "relaxed_in": "r²SCAN", "starting_structure": "a calculated one from the Materials Project"}, "ground_state": {"method": "r²SCAN", "program": "our DFT code", "energy_above_hull_meV_per_atom": 9, "magnetic_order": "none"}, "run_times": {"this_property": ["Our DFT code, r²SCAN single point with density of states (24 atoms, 80 k-points, 704-point k-mesh for the density of states): 65 s on 16 vCPUs (Intel Xeon)."]}}